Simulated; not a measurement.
{"formula": "Ba2(O2)F2", "space_group": "C2/m", "property": "elastic stiffness", "method": {"name": "r²SCAN, from the stresses under strains of about 1% with the atoms relaxed, at 0 K", "program": "dft", "known_error": "In our tests of r²SCAN on semiconductors and insulators without moments, the bulk modulus was typically 6% from the measured one (167 crystals), and the shear modulus 4%, mostly too high (57)."}, "notes": ["The constants are the independent ones, in Voigt's notation, with x along a and y in the plane of a and b.", "The first three moduli are a polycrystal's, as Hill's means of Reuss's and Voigt's bounds, and they give the sound speeds and the Debye temperature. The hydrostatic bulk modulus is a single crystal's, in the limit of zero pressure. The minimum conductivity is Cahill's estimate of what vibrations alone would carry in the same solid fully disordered, at high temperature, and isn't the crystal's.", "An elastically stable crystal can still have unstable vibrations.", "The remaining notes are on the crystal's structure and ground state.", "The gap in r²SCAN is typically 20 to 30% too narrow, by our tests."], "values": {"bulk_modulus_GPa": 67.4, "shear_modulus_GPa": 30.0, "young_modulus_GPa": 78.4, "poisson_ratio": 0.31, "elastically_stable": true, "elastic_constants_GPa": {"C11": 113, "C12": 50.0, "C13": 48.9, "C22": 99.0, "C23": 47.6, "C33": 104, "C44": 28.0, "C55": 36.9, "C66": 30.7, "C15": -5.7, "C25": 3.9, "C35": 3.5, "C46": -1.1}, "density_g_per_cm3": 5.29, "hydrostatic_bulk_modulus_GPa": 67.3, "bulk_modulus_bounds_GPa": [67.3, 67.6], "shear_modulus_bounds_GPa": [29.7, 30.4], "universal_anisotropy_index": 0.12, "bulk_over_shear_modulus": 2.25, "young_moduli_along_x_y_z_GPa": [77.9, 68.1, 73.2], "linear_compressibilities_along_x_y_z_per_TPa": [4.16, 5.54, 5.16], "longitudinal_sound_speed_km_per_s": 4.51, "transverse_sound_speed_km_per_s": 2.38, "mean_sound_speed_km_per_s": 2.66, "debye_temperature_K": 302, "minimum_lattice_thermal_conductivity_W_per_m_K": 0.75}, "structure": {"cell": {"a": 7.756, "b": 4.047, "c": 6.93, "beta": 96.12}, "sites": [["Ba", "4i", 0.1385, 0, 0.2334], ["O", "4i", 0.425, 0, 0.0571], ["F", "4i", 0.1713, 0, 0.621]], "relaxed_in": "r²SCAN", "starting_structure": "a calculated one from the Open Quantum Materials Database"}, "ground_state": {"method": "r²SCAN", "program": "dft", "energy_above_hull_meV_per_atom": 18, "magnetic_order": "none"}, "run_times": {"this_property": ["r²SCAN relaxation in a fixed cell for the elastic constants, 9 runs (6 atoms, 180 k-points): from 5 s (1 step) to 24 s (4 steps) on 4 vCPUs (Intel Xeon), summing to 2.0 min."]}}